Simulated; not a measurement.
{"material": "amorphous In₆₈Zn₃₂ oxide", "nominal_atomic_percent": {"In": 29.06, "O": 57.26, "Zn": 13.68}, "how_its_cells_were_made": "The learned potential PET-MAD-S 1.6 cooled 6 melts of about 102 atoms (starting temperature 3100 to 3400 K) at 69 to 210 K/ps, with its pressure corrected to DFT's, to 45% of their starting temperature, and then to 300 K in a few ps. VASP, in r²SCAN+rVV10 without spin, then relaxed each glass's atoms and volume at 0 K. Springs kept the hot anions from pairing. So fast a quench leaves more disorder than a real glass has, and the composition may really crystallise or unmix.", "cell": "Number 1 of 6. One cell's values scatter about the glass's.", "atoms_in_the_cell": {"In": 30, "O": 59, "Zn": 14}, "structure": {"method": "A learned potential's quench, last relaxed in r²SCAN+rVV10 by our DFT code.", "cubic_cell_side_angstrom": 10.997, "positions_angstrom": {"In": [[1.89, 3.18, 0.16], [9.67, 5.44, 5.84], [3.97, 9.81, 4.9], [8.14, 8.22, 8.39], [9.33, 2.22, 4.21], [1.4, 4.52, 3.45], [1.39, 1.23, 4.82], [8.21, 10.32, 2.66], [5.8, 6.17, 0.03], [0.94, 9.19, 2.24], [8.96, 7.34, 0.36], [5.94, 2.43, 8.0], [0.93, 3.43, 7.45], [3.93, 3.76, 5.5], [3.99, 7.54, 2.45], [1.02, 6.26, 0.4], [9.74, 1.1, 7.5], [3.34, 0.36, 2.08], [4.49, 4.01, 1.82], [10.56, 10.37, 10.6], [7.19, 2.52, 0.83], [7.25, 10.75, 5.92], [8.65, 4.87, 9.08], [3.06, 5.47, 9.15], [10.18, 9.48, 5.64], [2.76, 0.65, 7.62], [5.68, 5.96, 7.48], [1.33, 7.14, 5.29], [3.06, 8.83, 10.58], [6.17, 9.71, 0.41]], "O": [[9.9, 3.25, 8.15], [6.49, 7.84, 7.0], [1.65, 3.98, 9.28], [8.23, 9.31, 4.56], [5.24, 8.19, 4.16], [8.71, 3.55, 10.73], [1.43, 9.98, 0.27], [0.78, 1.25, 8.01], [2.27, 10.65, 5.87], [4.03, 1.87, 8.64], [4.88, 8.05, 0.52], [9.34, 0.65, 9.58], [6.9, 4.32, 7.87], [10.09, 10.46, 1.74], [5.6, 2.56, 5.84], [5.36, 5.94, 2.2], [4.23, 10.61, 0.3], [3.57, 2.19, 0.96], [9.08, 6.41, 7.6], [0.63, 5.44, 6.82], [9.25, 2.42, 2.15], [6.96, 0.44, 1.38], [2.29, 7.63, 1.22], [3.0, 9.39, 3.0], [6.4, 1.66, 9.96], [3.01, 5.03, 0.35], [8.73, 3.65, 5.51], [5.29, 10.44, 6.45], [10.95, 5.85, 4.21], [6.62, 9.55, 9.31], [2.4, 2.51, 6.22], [10.32, 0.64, 5.45], [0.31, 2.96, 4.33], [6.39, 3.33, 2.78], [3.18, 7.95, 6.11], [0.38, 8.22, 6.95], [4.77, 6.63, 9.23], [0.24, 8.61, 4.14], [3.79, 4.97, 7.23], [1.39, 0.62, 2.84], [7.67, 0.9, 4.19], [3.37, 9.7, 8.61], [5.61, 5.34, 5.29], [5.8, 4.07, 0.13], [1.86, 7.25, 9.35], [8.51, 5.71, 1.8], [0.6, 4.41, 1.49], [7.66, 8.66, 1.44], [8.19, 6.35, 4.46], [2.73, 6.25, 3.93], [10.65, 7.52, 1.6], [7.55, 6.6, 9.92], [4.48, 0.59, 3.77], [8.84, 9.9, 7.19], [3.27, 3.55, 3.51], [0.46, 1.71, 0.08], [7.6, 1.23, 7.41], [10.36, 5.92, 10.12], [9.63, 8.67, 9.83]], "Zn": [[10.85, 1.32, 1.87], [4.51, 1.33, 10.42], [5.19, 9.2, 7.94], [2.16, 8.53, 7.68], [9.64, 6.83, 3.13], [6.94, 3.97, 5.72], [10.12, 2.45, 9.98], [0.01, 6.77, 8.39], [6.98, 7.78, 4.95], [5.92, 1.79, 3.88], [7.5, 0.26, 9.22], [4.28, 6.71, 5.12], [9.64, 4.22, 1.37], [7.03, 5.33, 3.08]]}}, "density": {"method": "The volume that VASP's r²SCAN+rVV10 gave after the learned potential's quench.", "known_error": "It was 4% from the measured density (root mean square) in 45 oxide glasses and dense films.", "g_per_cm3": 6.62}, "thermal_conductivity": {"method": "Calculated by the harmonic theory of Allen and Feldman, in r²SCAN+rVV10 without spin, by our plane-wave PAW DFT code. That relaxed the cell's atoms again at its volume, to 0.003 eV/Å, and found its force constants by perturbation theory, at 500 eV and Γ. They were interpolated to 4×4×4 wavevectors, with the long-ranged forces of the Born charges. A mode's diffusivity sums its couplings to the others by the heat flux, and we gave that sum's delta function a Gaussian's standard deviation of 0.95 meV, which is four spacings of the lower half of the modes. The modes have Bose–Einstein statistics, and the structure is frozen at every temperature. Anharmonicity, the long free paths of sound waves, any electrons' heat and a film's interfaces are left out.", "known_error": "It usually reads low, and it failed its check on films. For about 55 bulk oxide glasses at room temperature, it gave a median 0.8 of the measured value, and 0.65 to 1.1 for eight in ten. About a quarter of those were measured as diffusivities, which we multiplied by our own heat capacities. For 19 oxide and nitride films the median was 0.8 too, but that range was 0.5 to 1.6, and it predicted the changes between one laboratory's films no better than assuming none. In–Zn and In–Ga–Zn oxides read 0.45 to 0.75, and no oxide of Hf or Zr could be checked. Other temperatures are nearly unchecked, and the cold values can be much lower still, as Si₃N₄'s was at 100 K.", "at_300_k_w_per_m_k": 0.816, "along_x_y_and_z_at_300_k_w_per_m_k": [0.874, 0.78, 0.795], "by_temperature_w_per_m_k": {"100 K": 0.481, "150 K": 0.619, "200 K": 0.712, "250 K": 0.774, "300 K": 0.816, "400 K": 0.866, "500 K": 0.892, "600 K": 0.908}}, "dielectric_response": {"method": "Perturbation theory in r²SCAN+rVV10 by our DFT code, on a shifted 2×2×2 mesh, with the ions' part from the harmonic modes at Γ. One soft mode can dominate that part in a cell.", "known_error": "These weren't themselves checked against measurements. In 356 oxide cells both constants were a median 2% above those of a method in VASP, whose static constant erred by about 25% against measured oxides. That one was 1.6 to 1.8 times too high for five of nine films with much La or Zr, and only 0.4 to 0.6 of the four highest measured constants, those of Nb₂O₅, SrTa₂O₆, LaLuO₃ and a bismuth borate.", "electronic_dielectric_constant": 4.56, "static_dielectric_constant": 14.0, "mean_born_charges_e": {"In": 3.23, "O": -2.15, "Zn": 2.12}}, "notes_on_the_results": {"remarks": ["1 of the 6 melts showed Bragg peaks at first, and ended amorphous only when cooled again, faster."]}, "run_times": ["r²SCAN+rVV10 relaxation, perturbation theory with a field and Allen–Feldman sums in our DFT code (103 atoms): 815 s on 16 vCPUs (AMD EPYC)."]}